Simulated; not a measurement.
{"formula": "Cd2OSe", "space_group": "I-42d", "property": "point defect", "of": {"defect": "Cd on Se's site"}, "method": {"name": "r²SCAN supercell at one k-point, searched from several starting structures in PBEsol, relaxed in VASP, given its energies by single points in our DFT code, corrected for its size, and set against HSE06's band edges", "program": "VASP 6.6.1 for the supercells' structures, with our DFT code for their energies, our DFT code for the band edges and the permittivity, and pydefect 0.10.1 for the correction", "known_error": "This sort of defect wasn't checked systematically, but donors' levels deeper than 0.1 eV were 0.4 eV from measured ones on average, and anion vacancies' 0.6 eV; formation energies were 0.5 eV off for Schottky and Frenkel pairs, nearly all in halides, and a like calculation of neutral oxygen vacancies was 0.8 eV off. All those tests but the oxygen vacancies' had VASP's energies for the supercells, and not our DFT code's. The cells weren't relaxed again in our DFT code, which would usually change the energies only slightly."}, "notes": ["Charges from +2 to −4 were calculated, in a supercell of 48 atoms whose images lie 10.4 Å apart. There, at one mean-value k-point, away from Γ, VASP relaxed 23 defect structures with PBEsol, and then, with r²SCAN, the best at each charge that the defect held. A relaxation stops, often at its first step in the second functional, once it is predicted to gain under 4 meV more in the first or 8 meV in the second, and that gain is counted. One that runs out of steps may have up to 50 meV left. The size correction (after Kumagai and Oba) uses a static permittivity of 12.2 to 12.7 by axis, from our DFT code's perturbation theory with r²SCAN. That functional gives this crystal a direct gap of only 0.29 eV, so the permittivity is a rough one, from a coarse k-mesh that avoids the points of high symmetry.", "Only the nearest neighbours are listed, so longer bonds may be left out.", "The remaining notes are on the crystal's structure and ground state.", "The gap of an oxide of Zn, Cd, In or tetravalent Sn in r²SCAN is often half the real one."], "caution": "Some of these results are doubtful; see the notes after them.", "structure": {"cell": {"a": 5.609, "c": 10.962}, "sites": [["Cd", "8d", 0.1815, 0.25, 0.125], ["O", "4a", 0, 0, 0], ["Se", "4b", 0, 0, 0.5]], "relaxed_in": "r²SCAN", "starting_structure": "a calculated one from the Alexandria database"}, "values": {"host_band_gap_eV": 0.84, "stable_charges": null, "transition_levels": [{"charges": "+2/+1", "above_valence_band_eV": 0.8, "below_conduction_band_eV": 0.03, "kind": "shallow donor"}, {"charges": "+1/0", "above_valence_band_eV": 0.83, "below_conduction_band_eV": 0.01, "kind": "shallow donor"}], "formation_energy_with_fermi_level_at_valence_band_top_eV": {"+2": -1.17, "+1": -0.36, "0": 0.47}, "formation_energy_with_fermi_level_in_mid_gap_eV": -0.33, "growth_for_these_energies": {"favours_the_defect": "most", "chemical_potentials_from_elements_at_0_K_eV": {"Cd": 0.0, "Se": -1.53}, "in_equilibrium_with": ["the phases into which the crystal would decompose, in its place", "elemental Cd", "solid CdSe from the Materials Project"]}, "opposite_growth": {"chemical_potentials_from_elements_at_0_K_eV": {"Cd": -1.16, "Se": -0.37}, "in_equilibrium_with": ["the phases into which the crystal would decompose, in its place", "solid CdO from the Materials Project", "solid CdSe from the Materials Project", "solid CdSeO₃ from the Materials Project"], "adds_to_formation_energy_eV": 2.31}}, "ground_state": {"method": "r²SCAN", "program": "our DFT code", "energy_above_hull_meV_per_atom": 84, "magnetic_order": "none"}, "notes_on_the_results": {"notes": ["Aligned by the mean electrostatic potential, HSE06's valence-band top lies 0.36 eV below r²SCAN's, and its conduction-band bottom 0.19 eV above r²SCAN's, whose gap is 0.28 eV with the supercell's settings. Unless it is said below, a deep level stays put while those edges move, so its depth changes by that edge's shift.", "The formation energies and levels are from single points in our DFT code with r²SCAN, at the same k-point, on the structures that VASP relaxed: the perfect cell's and the defect's at charges of +2, 0, −1, −2, −3 and −4. The elements' energies are our DFT code's too, as the chemical potentials are. The structures, the spins, the orbitals that decide which states count and the band masses are VASP's. So are r²SCAN's own gap and band edges above.", "The level (+2/+1) is shallow: no deeper state of its electron was found by a search that began in PBEsol, and a hydrogen-like model with a calculated band mass of 0.092 free-electron masses binds it by roughly 0.033 eV. The level (+1/0) is shallow: no deeper state of its electron was found by a search that began in PBEsol, and a hydrogen-like model with a calculated band mass of 0.092 free-electron masses binds it by under 0.01 eV.", "At a charge of +2, it has 4 Cd at 3.00 to 3.03 Å and 1 Se at 3.64 Å, where Se had 4 Cd at 2.65 Å.", "These energies put the crystal 84 meV per atom above its competing phases of other formulas, so it is taken as level with them, which narrows the chemical potentials' range or fixes them.", "At a charge of +2, 0 and −2 at least one starting structure didn't settle, or rearranged the whole cell, and is left out.", "A separate search, for the crystal's doping limits, found this defect lower, with a formation energy at the valence-band top of −2.01 eV at a charge of +4 (for a charged state, that is VASP's energy plus the two codes' difference in this study). So which charges are stable isn't settled, nor is any level or energy that this undercuts.", "These numbers aren't settled, and are only for information. The charges that came out stable are +2, +1 and 0. With the Fermi level at the valence-band top, the formation energy came out at 9.24 eV at a charge of −3 and 11.85 eV at −4.", "With the Fermi level at the valence-band top, the formation energy is 4.11 eV at a charge of −1 and 6.42 eV at −2. By these runs those charges are never stable, and in a larger cell the defect may not keep them.", "O₂ is taken as no richer than at 1000 K and 1 bar, and all else is at 0 K. With the Fermi level less than 0.58 eV above the valence-band top its energy is below zero, so it would form until it had pushed the Fermi level back. No growth is in equilibrium with so unstable a crystal. Its own atoms' chemical potentials are on average 0.08 eV higher than those that are used, and one element's may be many times that, which would shift the formation energies, but not the levels. The supercell's shape and volume were held, and the strain around this Cd reaches its images, so the formation energies may be too high or too low."]}, "run_times": {"this_property": ["Our DFT code, r²SCAN single point, 8 runs: from 8 s (8 atoms, 75 k-points) to 1.9 min (48 atoms, 1 k-point, spin-polarised, charged cell) on 4 vCPUs (Intel Xeon), summing to 8.0 min.", "Our DFT code, HSE06 single point (8 atoms, 5×5×5 k-mesh): 34 s on 16 vCPUs (AMD EPYC).", "Our DFT code, HSE06 single point with band energies (8 atoms, 5×5×5 k-mesh, bands at 3 k-points): 47 s on 16 vCPUs (AMD EPYC).", "Our DFT code, r²SCAN single point with band energies (8 atoms, 5×5×5 k-mesh, bands at 4 k-points): 7 s on 4 vCPUs (AMD EPYC).", "Our DFT code, r²SCAN DFPT permittivity and Born charges with their ground state (8 atoms, 75 k-points): 7.1 min on 4 vCPUs (Intel Xeon 6975P-C).", "Our DFT code, r²SCAN DFPT Γ-point phonons with their ground state (8 atoms, 75 k-points): 57 min on 4 vCPUs (Intel Xeon Platinum 8375C).", "pydefect, finite-size charge corrections, 25 runs: 2 to 4 s each on 4 vCPUs, summing to 60 s.", "Its runs, timed or not, include those on the perfect crystal, and any on an element, but not those behind its hull of competing phases."]}}